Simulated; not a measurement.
{"formula": "CsInSnI4", "space_group": "I4mm", "property": "relaxed structure and formation energy", "method": {"name": "r²SCAN+rVV10", "program": "our DFT code"}, "notes": ["A learned potential took the relaxation's first steps, and DFT finished it. No distortion of lower symmetry was looked for, except any that an order of spins or orbitals brings, so the crystal may be unstable against one.", "The values with spin–orbit coupling rest on a further run, with no atom moved. All the others leave it out. In our tests on six compounds, our DFT code and VASP differed by 0.01 eV per atom on average in the coupling's effect on the formation energy.", "The hull is built from a list of measured and predicted phases of these elements, in the same method. Most of those were relaxed by a learned potential and then loosely by DFT, which in a few left the potential's cell as it was.", "A label such as I1 counts that element's sites, in the structure's order.", "The formation energy is relative to bcc Cs, fcc In, grey Sn and solid I₂.", "Our list of phases has no other structure of this formula, so none was compared.", "With spin–orbit coupling a gap in r²SCAN+rVV10 is usually too narrow, so it needn't be nearer the real one than the gap without."], "caution": "Some of these results are doubtful; see the notes after them.", "structure": {"cell": {"a": 6.094, "c": 18.136}, "sites": [["Cs", "2a", 0, 0, 0], ["In", "2a", 0, 0, 0.2756], ["Sn", "2a", 0, 0, 0.6358], ["I", "2a", 0, 0, 0.4481], ["I", "2a", 0, 0, 0.7993], ["I", "4b", 0, 0.5, 0.1368]], "relaxed_in": "r²SCAN+rVV10", "before_relaxation": {"source": "a calculated one from the Alexandria database", "space_group": "I4mm", "cell": {"a": 6.248, "c": 18.392}, "sites": [["Cs", "2a", 0, 0, 0], ["In", "2a", 0, 0, 0.277], ["Sn", "2a", 0, 0, 0.6359], ["I", "2a", 0, 0, 0.4487], ["I", "2a", 0, 0, 0.7985], ["I", "4b", 0, 0.5, 0.1376]]}}, "values": {"formation_energy_eV_per_atom": -0.814, "energy_above_hull_meV_per_atom": 99, "cohesive_energy_eV_per_atom": 2.63, "band_gap_eV": 0.99, "gap_is_direct": false, "least_direct_gap_eV": 1.0, "density_g_per_cm3": 4.31, "volume_Å3_per_atom": 48.11, "magnetic_order": "none", "formation_energy_with_spin_orbit_eV_per_atom": -0.797, "band_gap_with_spin_orbit_eV": 0.78, "least_direct_gap_with_spin_orbit_eV": 0.78, "dimensions_of_bonding": 3, "is_polar": true, "nearest_neighbours_Å": {"Sn–I": 2.97, "In–I": 3.13, "Cs–I": 3.64}, "neighbours": {"Cs": "9 I (1 at 3.64, 4 at 3.93 and 4 at 4.41 Å)", "In": "1 I at 3.13 Å [4 more I at 3.95 Å]", "Sn": "6 I (1 at 2.97, 4 at 3.05 and 1 at 3.40 Å)", "I1": "1 In at 3.13 Å, 1 Sn at 3.40 Å (In–I–Sn 180°) and 4 Cs at 4.41 Å", "I2": "1 Sn at 2.97 Å and 1 Cs at 3.64 Å", "I3": "2 Sn at 3.05 Å (179° apart) and 2 Cs at 3.93 Å"}, "lowest_mixture_of_other_formulas": [{"formula": "CsSnI3", "space_group": "Pnma", "share_of_atoms": 0.714, "formation_energy_eV_per_atom": -1.071, "structure_is_from": "the Materials Project"}, {"formula": "InI", "space_group": "Cmcm", "share_of_atoms": 0.286, "formation_energy_eV_per_atom": -0.522, "structure_is_from": "the Materials Project"}], "energy_above_that_mixture_meV_per_atom": 99}, "notes_on_the_results": {"notes": ["Through its 6 I, Sn shares corners with 4 Sn (Sn–I–Sn 179°). That count leaves out Cs and In.", "No moments survive from a start with parallel spins.", "The band gap is indirect, from the zone-boundary point k = (0.5, 0.5, 0.5) to the zone-boundary point k = (0.5, 0.5, 0). At their nearest, the two edges' k-points lie 0.17 Å⁻¹ apart. The least direct gap lies at the zone-boundary point k = (0.5, 0.5, 0). Here k is in the reciprocal axes of the conventional cell.", "At its size, the gap in r²SCAN+rVV10 is typically 20 to 40% too narrow, by our tests, and can be under half the real one."], "on_the_method": {"known_error": "On compounds with a large volume per atom in our tests, it missed measured formation enthalpies by 0.06 eV per atom and volumes by 1.7% on average. Its competing phases and elements may have used any of our builds. Put on one zero, their energies agreed within 0.13 meV per atom in nine of ten, but about one magnetic run in fifty ended in another state."}}, "run_times": {"relaxation_and_ground_state": ["The learned potential PET-MAD, first guess at the structure, which DFT may not use (7 atoms): 16 s on 4 vCPUs (AMD EPYC).", "Our DFT code, r²SCAN+rVV10 single point, 2 runs (7 atoms, 32 k-points): 17 s and 30 s (spin-polarised) on 4 vCPUs (Intel Xeon).", "Our DFT code, r²SCAN+rVV10 relaxation (7 atoms, 32 k-points, 7 steps): 41 s on 4 vCPUs (Intel Xeon).", "Our DFT code, r²SCAN+rVV10 relaxation (7 atoms, 147 k-points, 6 steps): 15 s on 16 vCPUs (Intel Xeon).", "Our DFT code, r²SCAN+rVV10 single point with band energies, 4 runs (7 atoms, 32 k-points): from 16 s (bands at 7 k-points) to 34 s (bands at 40 k-points) on 4 vCPUs (Intel Xeon), summing to 94 s.", "Our DFT code, r²SCAN+rVV10+SOC single point with band energies, 2 runs (7 atoms, 32 k-points): 12 s (bands at 10 k-points) and 16 s (with a search for the band edges over many further k-points) on 16 vCPUs (Intel Xeon).", "Together these used 25 vCPU-minutes."]}}